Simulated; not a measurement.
{"formula": "Cs4AuI2Cl", "space_group": "P2/m", "property": "spin–orbit splittings at the band edges", "method": {"name": "r²SCAN with spin–orbit coupling", "program": "dft", "known_error": "In our tests on 11 semiconductors with no atom heavier than tellurium, r²SCAN's split-off energies were typically 5% under the measured ones (in Carrier and Wei, arXiv:cond-mat/0403409), while its gaps are usually too narrow, and its spin splittings have had only one test against measurement (Sakano et al., arXiv:1205.3005)."}, "notes": ["The bands, and so the gap, were made self-consistent with spin–orbit coupling, with no atom moved.", "The crystal has an inversion, which with time reversal keeps every level twofold, so no band's spins are split.", "Coordinates of k are in the reciprocal axes of the conventional cell.", "The remaining notes are on the crystal's structure and ground state.", "In our tests on compounds of Rh, Ir, Pd, Pt or Au with oxygen or a halogen, the gap in r²SCAN+rVV10 was typically 30 to 50% narrower than HSE06's, which may itself be too wide.", "With spin–orbit coupling a gap in r²SCAN+rVV10 is usually too narrow, so it needn't be nearer the real one than the gap without."], "values": {"r²SCAN_gap_without_the_coupling_eV": 3.7, "r²SCAN_gap_with_the_coupling_eV": 3.58, "valence_top_at": "zone-boundary point k = (0, 0, 0.5)", "conduction_bottom_at": "zone-boundary point k = (0, 0, 0.5)", "valence_spin_splitting_meV": 0, "valence_spin_splitting_coefficient_α_eV_Å": 0, "conduction_spin_splitting_meV": 0, "conduction_spin_splitting_coefficient_α_eV_Å": 0}, "structure": {"cell": {"a": 9.005, "b": 5.19, "c": 8.982, "beta": 109.43}, "sites": [["Cs", "2m", 0.2638, 0, 0.777], ["Cs", "2n", 0.2475, 0.5, 0.2263], ["Au", "1a", 0, 0, 0], ["I", "1f", 0, 0.5, 0.5], ["I", "1g", 0.5, 0, 0.5], ["Cl", "1e", 0.5, 0.5, 0]], "relaxed_in": "r²SCAN+rVV10", "starting_structure": "a calculated one from the Alexandria database"}, "ground_state": {"method": "r²SCAN+rVV10", "program": "dft", "energy_above_hull_meV_per_atom": 66, "magnetic_order": "none"}, "notes_on_the_results": {"notes": ["Without the coupling, neither edge is a threefold level that lies clear of the other bands, so no split-off energy is given."]}, "run_times": {"this_property": ["r²SCAN single point, 2 runs (8 atoms): 12 s (32 k-points) and 25 s (96 k-points) on 4 vCPUs (Intel Xeon).", "r²SCAN single point with band energies, 2 runs (8 atoms, 32 k-points): 13 s (bands at 15 k-points) and 24 s (bands at 48 k-points) on 4 vCPUs (Intel Xeon).", "r²SCAN+SOC single point with band energies (8 atoms, 32 k-points, with a search for the band edges over many further k-points): 14 s on 16 vCPUs (Intel Xeon).", "Together these used 8.7 vCPU-minutes."]}}